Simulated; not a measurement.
{"formula": "LaCo2In5", "space_group": "Immm", "property": "relaxed structure and formation energy", "method": {"name": "r²SCAN", "program": "dft", "known_error": "On magnetic metals in our tests, it missed measured formation enthalpies by 0.08 eV per atom and volumes by 2% on average. Its competing phases and elements may have used any of our builds. Put on one zero, their energies agreed within 0.13 meV per atom in nine of ten, but about one magnetic run in fifty ended in another state."}, "notes": ["A learned potential took the relaxation's first steps, and DFT finished it. No distortion of lower symmetry was looked for, except any that an order of spins or orbitals brings, so the crystal may be unstable against one.", "The hull is built from a list of measured and predicted phases of these elements, in the same method. Most of those were relaxed by a learned potential and then loosely by DFT, which in a few left the potential's cell as it was.", "In our tests the cohesive energies of 22 transition metals missed by 0.4 eV per atom on average, and a compound carries its elements' errors in proportion.", "The states at the Fermi level are averaged over about 0.1 eV.", "A label such as In1 counts that element's sites, in the structure's order.", "The formation energy is relative to double hcp La, ferromagnetic fcc Co (lower in r²SCAN than its usual form) and tetragonal In.", "Our list of phases has no other structure of this formula, so none was compared.", "r²SCAN puts the magnetic metals Cr, Fe and Co too low in energy beside many of their compounds, so one that has been made can seem unstable, most of all where that element is among its competing phases. In our tests, the formation energies of CoSb, Co₂P, Zr₂Co, HfCo₂, FeGe, FeSi and Cr₃Si lay about 0.1 to 0.2 eV per atom above measured ones, but those of Pt's alloys with Cr or Fe (CrPt₃, FePt, FePt₃ and Fe₃Pt) lay about as far below.", "r²SCAN can give a metal moments that are too large, or that the real one lacks, and can choose the wrong order."], "values": {"formation_energy_eV_per_atom": -0.181, "energy_above_hull_meV_per_atom": 125, "cohesive_energy_eV_per_atom": 3.35, "band_gap_eV": 0.0, "states_at_fermi_level_per_eV_per_atom": 0.47, "unenhanced_sommerfeld_coefficient_mJ_per_K2_per_mol_of_atoms": 1.1, "density_g_per_cm3": 7.92, "volume_Å3_per_atom": 21.78, "magnetic_order": "antiferromagnetic", "kind_of_order_is_decided_in_this_method": true, "net_moment_μB_per_formula_unit": 0.0, "dimensions_of_bonding": 3, "is_polar": false, "nearest_neighbours_Å": {"Co–In": 2.55, "La–Co": 3.44}, "neighbours": {"La": "4 Co at 3.44 Å and 14 In (8 at 3.60, 2 at 3.87 and 4 at 3.89 Å)", "Co": "7 In (1 at 2.55, 2 at 2.58 and 4 at 2.78 Å) and 2 La at 3.44 Å", "In1": "2 Co at 2.55 Å (180° apart), 8 In at 3.10 Å and 2 La at 3.87 Å", "In2": "3 Co (1 at 2.58 and 2 at 2.78 Å), 6 In at 3.01 to 3.30 Å and 3 La (2 at 3.60 and 1 at 3.89 Å)"}, "lowest_mixture_of_other_formulas": [{"formula": "LaIn6", "space_group": "P4/nbm", "share_of_atoms": 0.583, "formation_energy_eV_per_atom": -0.353, "structure_is_by_analogy": true}, {"formula": "Co", "share_of_atoms": 0.25}, {"formula": "LaIn3", "space_group": "P6_3/mmc", "share_of_atoms": 0.167, "formation_energy_eV_per_atom": -0.598, "structure_is_by_analogy": true}], "energy_above_that_mixture_meV_per_atom": 125}, "structure": {"cell": {"a": 4.305, "b": 7.731, "c": 10.472}, "sites": [["La", "2a", 0, 0, 0], ["Co", "4j", 0.5, 0, 0.2563], ["In", "2d", 0.5, 0, 0.5], ["In", "8l", 0, 0.1947, 0.3423]], "relaxed_in": "r²SCAN", "before_relaxation": {"source": "a guess, made by putting other elements into a structure that a learned potential had relaxed, and scaling its cell", "space_group": "Immm", "cell": {"a": 4.29, "b": 7.355, "c": 10.632}, "sites": [["La", "2a", 0, 0, 0], ["Co", "4j", 0.5, 0, 0.271], ["In", "2d", 0.5, 0, 0.5], ["In", "8l", 0, 0.1954, 0.3416]]}}, "run_times": {"relaxation_and_ground_state": ["The learned potential PET-OMat, first guess at the structure, which DFT may not use (8 atoms): 8 s on 4 vCPUs (AMD EPYC).", "r²SCAN single point, 8 runs (8 atoms): from 11 s (288 k-points, light settings) to 33 s (288 k-points, spin-polarised, light settings) on 4 vCPUs (AMD EPYC), summing to 3.0 min.", "r²SCAN single point, 16 runs (spin-polarised): from 10 s (16 atoms, 144 k-points, light settings) to 35 s (16 atoms, 294 k-points) on 16 vCPUs (AMD EPYC), summing to 4.5 min.", "r²SCAN relaxation, 3 runs (spin-polarised): from 15 s (8 atoms, 288 k-points, 5 steps) to 43 s (16 atoms, 128 k-points, 6 steps) on 16 vCPUs (AMD EPYC), summing to 79 s.", "r²SCAN single point with band energies (16 atoms, 294 k-points, bands at 228 k-points, spin-polarised): 59 s on 16 vCPUs (AMD EPYC).", "Together these used 2.0 vCPU-hours."]}}